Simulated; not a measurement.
{"material": "HfO2 with Si on 6.25% of the cation sites, as a (111) film at +1% biaxial strain", "series": ["Fluorite oxides with 2 Si on cation sites, in a cell of 32 formula units, as a (111) film at +1% strain: the host changes", "HfO2 with 2 Si on cation sites, in a cell of 32 formula units, as a (111) film: the strain changes", "HfO2 with 2 X on cation sites, in a cell of 32 formula units, as a (111) film at +1% strain: the element X changes"], "method": "Plane-wave PAW DFT in our DFT code, with static nuclei, in a neutral periodic cell of 32 formula units, Hf30Si2O64. Structures were searched with the learned potential PET-MAD, which also proposed the steps, and relaxed on r²SCAN+rVV10's forces at the k-point (¼, ¼, ¼). Values in r²SCAN, PBEsol and LDA are each relaxed again in that functional, on its own lattice, and HSE06's are single points on the r²SCAN+rVV10 structures. Energies, gaps and charges are taken on four k-points that include Γ, after a search for lower electronic states, which also tries spin in the main method, and in the others if the gap is narrow. A gap is between the last filled and the first empty level there, a defect's included. The smooth cutoff is centred at 570 eV, or 510 eV in HSE06. The film is a bulk cell with no surfaces, whose plane is held at this strain from the same composition's stress-free polar phase (positive is tensile). It can stretch and shear out of that plane. The polar phase's long axis is a, its polar and spacer layers alternate along b, and its polar axis is c. Space groups are those of the pure oxides. The starting state was tested for a plateau by relaxing its atoms further, towards 0.001 eV/Å, and then its cell if they moved, and any fall of over 0.5 meV per formula unit was kept. The reversed states and any minimum on a route weren't tested so. The cations are in one fixed quasi-random arrangement. Coordinations are Hoppe's effective ones, with their weighted bond lengths. The dopants' and vacancies' sites aren't searched again in the reversed state, so it can differ in energy. Uniform reversal is a climbing elastic band on which the rows of anions along c are held in step, as is the ions' net shift along a and b. The atoms are otherwise free. A barrier is its top over the starting state. That top wasn't tested for a second unstable direction, so a lower way may lie beside it. The polarisation is half the charge that a reversal moves along c, by Berry phases. Those phases, and the images' and the reversed state's energies, are at (¼, ¼, ¼). The steepest slope is the field along c at which the band's own path would run downhill throughout. Nothing is relaxed in a field, so it only estimates the intrinsic coercive field. Real films switch by nuclei and moving walls, at lower fields. The free path holds no atoms, and its barrier depends on the cell's size. It was searched with PET-MAD, on which its way between the saddles rests. The other methods have only the saddle that is highest in the main one.", "known_errors": ["The checks against measurements give mean differences, for r²SCAN+rVV10 unless another method is named. Our marks were set beforehand. A value's is in brackets, and changes between compositions or stresses have to be within 50% of their size, with 80% going the right way.", "The polarisation by the tetragonal route, against spontaneous ones inferred from Y-doped HfO2 films: 12% off on 3 values (mark 20%). This met our marks.", "That polarisation, against √3 times the remanent one of (111) HfO2 films with Ce, Y or Zr: 2.1 times as large on 5 values (mark 20%); the changes are 46% off; 2 of 2 go the right way. This missed our marks. A remanent value counts only the part of a film that is polar and switches.", "The steepest slope of a uniform reversal's energy against its polarisation, on the route where it's least, against the coercive fields along c of (111) HfO2 films with Ce, Y or Zr: 7.7 times as large on 5 values (mark 50%). This missed our marks. Films switch by nuclei and moving walls.", "Barriers have no measured values. Other dopants weren't checked, nor the effects of vacancies or strain.", "VASP's r²SCAN+rVV10 differs by 4% on 22 barriers (of 74 meV per formula unit on average).", "In undoped crystals, on 24 barriers (of 106 meV per formula unit on average), the differences from the RPA are 5% for r²SCAN+rVV10, 7% for r²SCAN, 5% for PBEsol, 9% for LDA and 12% for HSE06.", "The free path is searched twice, the second time harder, and the lower sound one is kept. ", "Our DFT code warns that the Berry phases' mesh is coarse, but 2×2×4 k-points changed 15 polarisations by 0.3% at most.", "Another quasi-random arrangement of the dopants changed 48 uniform barriers by 11% on average, and 37 meV per formula unit at most."], "doubts": ["Some of these results are doubtful; see the notes after them."], "starting_state": {"r²SCAN+rVV10": {"a_b_c_A": [5.304, 5.0, 5.022], "angles_deg": [90.9, 90.7, 90.6], "volume_per_cation_site_A3": 33.29, "by_element": {"Si": {"coordination": 5.2, "bond_A": 1.798, "bader_charge_e": 3.3}, "Hf": {"coordination": 6.3, "bond_A": 2.116, "bader_charge_e": 2.73}, "O": {"coordination": 3.1, "bond_A": 2.081, "bader_charge_e": -1.38}}, "mean_anion_shifts_from_fluorite_A": {"tetragonal_along_a": 0.405, "polar_along_c": 0.205, "antipolar_along_c": 0.269}, "mean_stress_in_the_plane_GPa": 2.4}, "gap_eV": {"r²SCAN+rVV10": 4.9, "HSE06": 6.08}}, "uniform_reversal": {"by the tetragonal structure": {"motion": "The threefold oxygens go back through their fluorite sites, and the same layers end polar.", "barrier_meV_per_formula_unit": {"r²SCAN+rVV10": 15.8, "r²SCAN": 15.5, "PBEsol": 22.8, "LDA": 27.6, "HSE06": 18.0}, "HSE06_along_the_band": {"about": "The r²SCAN+rVV10 top is image 14, where the start is 0. HSE06 was run on each inner image whose r²SCAN+rVV10 energy over the start is positive and exceeds 80% of HSE06's at that top, and its highest counts as its top. Its own path wasn't relaxed.", "energy_by_image_meV_per_formula_unit": {"2": 14.6, "3": 9.3, "8": 18.0, "13": 12.4, "14": 12.6, "15": 9.1}}, "polarisation_uC_per_cm2": {"r²SCAN+rVV10": 35.8, "r²SCAN": 33.0, "PBEsol": 36.9, "LDA": 40.1}, "steepest_slope_as_a_field_there_and_back_MV_per_cm": {"r²SCAN+rVV10": [35.2, 14.3], "r²SCAN": [34.2, 17.6], "PBEsol": [31.6], "LDA": [33.8, 9.3]}, "reversed_state's_energy_meV_per_formula_unit": {"r²SCAN+rVV10": 3.9, "r²SCAN": -2.0, "PBEsol": 8.8, "LDA": 15.7}, "r²SCAN+rVV10": {"tetragonal_minimum": "a distorted one, in which only 37% of the Hf and Zr that could have eight bonds keep them", "note": "A structure on the way lies below both polar states, so they're only metastable against it.", "polarisation_normal_to_the_film_uC_per_cm2": 20.7, "anions'_mean_travel_against_the_cations_A": 0.39, "effective_charge_of_an_anion_over_that_travel_e": -1.91, "images": {"charge_switched_uC_per_cm2": [0.0, 12.3, 16.9, 22.5, 29.9, 37.3, 39.3, 43.1, 43.6, 45.4, 49.6, 53.5, 57.9, 62.1, 65.7, 68.9, 71.5], "energy_meV_per_formula_unit": [0.0, 9.2, 15.1, 1.3, -16.9, -11.1, 15.6, 6.7, 4.1, 7.6, 11.5, 14.5, 15.9, 13.6, 7.8, 3.9], "largest_force_left_eV_per_A": 0.05}}, "top": {"r²SCAN+rVV10": {"a_b_c_A": [5.246, 5.051, 5.031], "angles_deg": [90.3, 91.3, 90.7], "volume_per_cation_site_A3": 33.31, "by_element": {"Si": {"coordination": 4.0, "bond_A": 1.657, "bader_charge_e": 3.31}, "Hf": {"coordination": 6.2, "bond_A": 2.112, "bader_charge_e": 2.73}, "O": {"coordination": 2.9, "bond_A": 2.055, "bader_charge_e": -1.39}}, "mean_anion_shifts_from_fluorite_A": {"tetragonal_along_a": 0.352, "polar_along_c": -0.129, "antipolar_along_c": -0.106}, "mean_stress_in_the_plane_GPa": -0.2}, "gap_eV": {"r²SCAN+rVV10": 4.89, "HSE06": 6.06}}}, "with the layers changing roles": {"motion": "The spacer layers turn polar as the polar ones turn into spacers. Halfway is the Pbcn structure, or the tetragonal one where the antipolar shift vanishes.", "barrier_meV_per_formula_unit": {"r²SCAN+rVV10": 29.6, "r²SCAN": 11.3, "PBEsol": 30.7, "HSE06": 6.0}, "HSE06_along_the_band": {"about": "The r²SCAN+rVV10 top is image 4, where the start is 0. HSE06 was run on each inner image whose r²SCAN+rVV10 energy over the start is positive and exceeds 80% of HSE06's at that top, and its highest counts as its top. Its own path wasn't relaxed.", "energy_by_image_meV_per_formula_unit": {"1": -0.2, "2": 3.9, "3": 6.0, "4": 2.4, "5": -0.8, "6": -3.0, "7": -0.8, "8": 2.2, "9": 6.0, "10": 3.9, "11": -0.3}}, "another_way": "In r²SCAN+rVV10 this band keeps an antipolar shift halfway, as the Pbcn structure does. A second band to the same state, begun by the tetragonal structure, has a barrier of 27.8 meV per formula unit.", "polarisation_uC_per_cm2": {"r²SCAN+rVV10": 37.4, "r²SCAN": 33.5, "PBEsol": 38.5, "LDA": 42.4}, "steepest_slope_as_a_field_there_and_back_MV_per_cm": {"r²SCAN+rVV10": [7.8, 7.9], "r²SCAN": [4.3, 4.3], "PBEsol": [7.9, 8.0], "LDA": [12.7, 12.7]}, "reversed_state's_energy_meV_per_formula_unit": {"r²SCAN+rVV10": 0.0, "r²SCAN": 0.0, "PBEsol": 0.0, "LDA": 0.0}, "antipolar_shift_near_halfway_A": {"r²SCAN+rVV10": 0.33, "r²SCAN": 0.34, "PBEsol": 0.33, "LDA": 0.31}, "r²SCAN+rVV10": {"polarisation_normal_to_the_film_uC_per_cm2": 21.6, "anions'_mean_travel_against_the_cations_A": 0.411, "effective_charge_of_an_anion_over_that_travel_e": -1.89, "images": {"charge_switched_uC_per_cm2": [0.0, 6.4, 13.5, 20.5, 27.6, 31.8, 37.0, 43.0, 47.1, 54.5, 61.3, 68.3, 74.8], "energy_meV_per_formula_unit": [0.0, 5.6, 16.9, 26.2, 29.8, 29.7, 29.4, 29.7, 29.8, 26.1, 16.9, 5.7, 0.0], "largest_force_left_eV_per_A": 0.03}}, "top": {"r²SCAN+rVV10": {"a_b_c_A": [5.475, 4.939, 5.096], "angles_deg": [90.8, 88.0, 89.3], "volume_per_cation_site_A3": 34.42, "by_element": {"Si": {"coordination": 5.4, "bond_A": 1.799, "bader_charge_e": 3.31}, "Hf": {"coordination": 5.8, "bond_A": 2.084, "bader_charge_e": 2.73}, "O": {"coordination": 2.8, "bond_A": 2.052, "bader_charge_e": -1.39}}, "mean_anion_shifts_from_fluorite_A": {"tetragonal_along_a": 0.492, "polar_along_c": 0.057, "antipolar_along_c": 0.314}, "mean_stress_in_the_plane_GPa": -0.2}, "gap_eV": {"r²SCAN+rVV10": 5.34, "HSE06": 6.52}}}, "across the cation planes": {"motion": "The threefold oxygens go on through a plane of cations, by the Pbcm structure. That moves charge the opposite way to the other two routes.", "barrier_meV_per_formula_unit": {"r²SCAN+rVV10": 206.4, "r²SCAN": 216.9, "PBEsol": 206.8, "LDA": 208.7, "HSE06": 225.9}, "polarisation_uC_per_cm2": {"r²SCAN+rVV10": 83.4, "r²SCAN": 86.3, "PBEsol": 82.6, "LDA": 81.0}, "steepest_slope_as_a_field_there_and_back_MV_per_cm": {"r²SCAN+rVV10": [19.9, 21.6], "r²SCAN": [19.8, 21.7], "PBEsol": [20.4, 21.5], "LDA": [21.5, 22.7]}, "reversed_state's_energy_meV_per_formula_unit": {"r²SCAN+rVV10": 3.8, "PBEsol": 4.4, "LDA": 5.2}, "r²SCAN+rVV10": {"polarisation_normal_to_the_film_uC_per_cm2": 48.3, "anions'_mean_travel_against_the_cations_A": 0.845, "effective_charge_of_an_anion_over_that_travel_e": -2.05, "images": {"charge_switched_uC_per_cm2": [0.0, 8.4, 20.5, 33.7, 50.0, 67.3, 85.5, 103.0, 119.3, 133.8, 146.3, 157.5, 166.8], "energy_meV_per_formula_unit": [0.0, 10.9, 52.6, 102.4, 154.5, 193.0, 206.2, 192.7, 159.7, 112.9, 62.0, 17.5, 3.8], "largest_force_left_eV_per_A": 0.04}}, "top": {"r²SCAN+rVV10": {"a_b_c_A": [5.312, 4.947, 5.036], "angles_deg": [91.4, 90.5, 91.1], "volume_per_cation_site_A3": 33.07, "by_element": {"Si": {"coordination": 4.0, "bond_A": 1.67, "bader_charge_e": 3.28}, "Hf": {"coordination": 6.1, "bond_A": 2.12, "bader_charge_e": 2.72}, "O": {"coordination": 2.8, "bond_A": 2.054, "bader_charge_e": -1.38}}, "mean_anion_shifts_from_fluorite_A": {"tetragonal_along_a": 0.369, "polar_along_c": 0.639, "antipolar_along_c": 0.637}, "mean_stress_in_the_plane_GPa": 5.0}, "gap_eV": {"r²SCAN+rVV10": 4.6, "HSE06": 5.63}}}}, "easiest_uniform_route": {"r²SCAN+rVV10": "by the tetragonal structure", "r²SCAN": "with the layers changing roles", "PBEsol": "by the tetragonal structure", "LDA": "by the tetragonal structure", "HSE06": "with the layers changing roles", "note": "r²SCAN+rVV10 counts the second band with the layers changing roles. The other methods have only the first bands."}, "lowest_free_path_found": {"search": "PET-MAD relaxed 14 paths, towards 3 reversed states. The one that was kept, by its r²SCAN+rVV10 top, began as the route by the tetragonal structure, taken as a moving front. It has 4 high summits in PET-MAD, of which r²SCAN+rVV10 refined 2.", "barrier_meV_per_formula_unit": {"r²SCAN+rVV10": 9.9}, "PET-MAD": {"deepest_well_on_the_way_under_both_polar_states_meV_per_formula_unit": 15}, "r²SCAN+rVV10": {"barrier_eV_per_cell": 0.32, "barrier_over_the_lowest_uniform_one": 0.63, "rows_of_oxygen_at_the_top": {"under a fifth of the way": 0, "on their way": 6, "over four fifths of the way": 2}}, "top": {"r²SCAN+rVV10": {"a_b_c_A": [5.193, 5.015, 5.071], "angles_deg": [90.2, 91.4, 91.8], "volume_per_cation_site_A3": 32.98, "by_element": {"Si": {"coordination": 3.8, "bond_A": 1.664, "bader_charge_e": 3.29}, "Hf": {"coordination": 6.4, "bond_A": 2.119, "bader_charge_e": 2.73}, "O": {"coordination": 3.0, "bond_A": 2.064, "bader_charge_e": -1.39}}, "mean_anion_shifts_from_fluorite_A": {"tetragonal_along_a": 0.32, "polar_along_c": -0.023, "antipolar_along_c": 0.016}, "mean_stress_in_the_plane_GPa": -0.4}, "gap_eV": {"r²SCAN+rVV10": 5.01, "HSE06": 6.19}}}, "changes": {"from": "HfO2 with Si on 6.25% of the cation sites, as a (111) film at 0% biaxial strain", "the barrier to uniform reversal by the tetragonal structure, in meV per formula unit": {"r²SCAN+rVV10": -12.6, "r²SCAN": -8.8, "PBEsol": -10.7, "LDA": -14.9, "HSE06": -4.8, "methods_agree_on_the_sign": "yes"}, "the barrier to uniform reversal with the layers changing roles, in meV per formula unit": {"r²SCAN": -7.5, "PBEsol": -7.8, "HSE06": -6.8, "methods_agree_on_the_sign": "yes"}, "the barrier to uniform reversal across the cation planes, in meV per formula unit": {"r²SCAN+rVV10": 11.8, "PBEsol": 11.5, "LDA": 13.6, "HSE06": 10.9, "methods_agree_on_the_sign": "yes"}, "the barrier on the lowest free path found, in meV per formula unit": {"r²SCAN+rVV10": -10.7, "methods_agree_on_the_sign": "yes among these, but there is no value in r²SCAN, PBEsol and LDA"}, "the polarisation that reverses by the tetragonal structure, in μC/cm²": {"r²SCAN+rVV10": -5.6, "r²SCAN": -5.2, "PBEsol": -5.6, "LDA": -6.8, "methods_agree_on_the_sign": "yes"}, "the polarisation that reverses across the cation planes, in μC/cm²": {"r²SCAN+rVV10": 2.4, "r²SCAN": 3.1, "PBEsol": 2.3, "LDA": 1.9, "methods_agree_on_the_sign": "yes"}}, "r²SCAN+rVV10_structure_at_the_top_by_the_tetragonal_structure": {"cell_A": [[10.491, 0.026, -0.073], [-0.155, 10.101, -0.073], [-0.155, 0.026, 10.061]], "fractional_positions": {"Si": "0.0028 0.0175 0.0172; 0.2996 0.4566 0.3038", "Hf": "0.9967 0.0048 0.5180; 0.0127 0.2522 0.2535; 0.0047 0.2540 0.7706; 0.9942 0.5212 0.0318; 0.9842 0.5112 0.5189; 0.0015 0.7731 0.2523; 0.0001 0.7641 0.7768; 0.2590 0.0058 0.2598; 0.2616 0.9913 0.7625; 0.2474 0.2597 0.0197; 0.2373 0.2406 0.5284; 0.2489 0.5067 0.7647; 0.2470 0.7404 0.0151; 0.2273 0.7389 0.5028; 0.4895 0.0063 0.0164; 0.4853 0.9966 0.5211; 0.5190 0.2367 0.2772; 0.4941 0.2511 0.7800; 0.4941 0.5101 0.0319; 0.5000 0.4957 0.5396; 0.5095 0.7434 0.2725; 0.5116 0.7394 0.7709; 0.7544 0.9933 0.2723; 0.7602 0.0081 0.7767; 0.7402 0.2466 0.0163; 0.7460 0.2320 0.5281; 0.7565 0.4865 0.2702; 0.7700 0.5046 0.7797; 0.7345 0.7453 0.0320; 0.7402 0.7441 0.5285", "O": "0.1738 0.1589 0.1755; 0.0998 0.1331 0.4082; 0.1445 0.1192 0.6623; 0.0916 0.1202 0.9285; 0.0874 0.3651 0.0975; 0.1812 0.3719 0.3614; 0.0861 0.3560 0.6058; 0.1708 0.3452 0.8493; 0.1271 0.6552 0.1409; 0.0659 0.6529 0.4069; 0.1440 0.6133 0.6384; 0.1089 0.6122 0.8922; 0.0829 0.9166 0.1175; 0.1549 0.8760 0.3647; 0.0874 0.8601 0.6204; 0.1689 0.8508 0.8630; 0.4091 0.1478 0.1352; 0.3570 0.1310 0.3951; 0.3958 0.1289 0.6453; 0.3460 0.1262 0.8931; 0.3310 0.4178 0.1491; 0.4223 0.3820 0.3809; 0.3460 0.3817 0.6374; 0.4061 0.3740 0.9073; 0.4038 0.6609 0.1221; 0.3196 0.6053 0.3677; 0.3931 0.6334 0.6329; 0.3584 0.6278 0.8838; 0.3295 0.9081 0.1003; 0.4068 0.8810 0.3614; 0.3282 0.8909 0.6027; 0.4225 0.8904 0.8563; 0.6549 0.1154 0.1388; 0.6046 0.0959 0.3855; 0.6483 0.0917 0.6316; 0.6002 0.1172 0.8859; 0.5931 0.3680 0.1403; 0.6694 0.3474 0.3842; 0.5899 0.3428 0.6308; 0.6587 0.3699 0.8826; 0.6428 0.6157 0.1556; 0.5795 0.6107 0.4026; 0.6459 0.6056 0.6528; 0.6067 0.6170 0.9034; 0.5879 0.8654 0.1227; 0.6640 0.8466 0.3698; 0.5792 0.8429 0.6118; 0.6713 0.8583 0.8723; 0.9170 0.1129 0.1183; 0.8538 0.1353 0.3793; 0.8970 0.1244 0.6373; 0.8435 0.1664 0.8708; 0.8462 0.3750 0.1224; 0.9278 0.3946 0.3594; 0.8392 0.3799 0.6282; 0.9266 0.4115 0.8668; 0.8860 0.6228 0.1635; 0.8217 0.6037 0.4195; 0.8972 0.6280 0.6585; 0.8592 0.6520 0.9050; 0.8415 0.8658 0.1475; 0.9000 0.8804 0.3944; 0.8434 0.8709 0.6556; 0.9284 0.9241 0.8997"}}, "notes_on_the_results": {"doubts": ["In r²SCAN+rVV10 the band by the tetragonal structure passes through a structure 17 meV per formula unit below both polar states. The barrier that is given counts from the start, and the climb out of that structure is larger.", "In PET-MAD the free path passes through a structure 15 meV per formula unit below both polar states. The barrier that is given counts from the start, and the climb out of that structure is larger.", "r²SCAN+rVV10 found no saddle near the free path's top, which was only relaxed across PET-MAD's path, and wasn't relaxed in other functionals."]}, "run_times": ["tighter r²SCAN+rVV10 relaxations of the phases in our DFT code, 7 runs (96 atoms): 61 to 355 s each on 8 vCPUs (AMD EPYC, AMD EPYC 9755, Intel Xeon).", "one route's r²SCAN+rVV10 relaxations and elastic bands in our DFT code, with starts and steps from PET-MAD, 5 runs (96 atoms): 921 to 4,322 s each on 8 vCPUs (AMD EPYC, Intel Xeon).", "a search for paths with PET-MAD, and its r²SCAN+rVV10 saddles in our DFT code, 2 runs (96 atoms): 1,483 to 1,781 s each on 16 vCPUs (AMD EPYC).", "r²SCAN+rVV10 single points in our DFT code, with a search for lower electronic states and Bader charges (96 atoms): 3,517 s on 8 vCPUs (Intel Xeon).", "the phases, bands and saddle relaxed again in r²SCAN, in our DFT code, with steps from PET-MAD (96 atoms): 4,006 s on 8 vCPUs (Intel Xeon).", "tighter r²SCAN relaxations of the phases in our DFT code (96 atoms): 488 s on 8 vCPUs (Intel Xeon).", "r²SCAN single points in our DFT code, with a search for lower electronic states (96 atoms): 2,999 s on 8 vCPUs (Intel Xeon).", "the phases, bands and saddle relaxed again in PBEsol, in our DFT code, with steps from PET-MAD (96 atoms): 2,863 s on 8 vCPUs (Intel Xeon).", "tighter PBEsol relaxations of the phases in our DFT code (96 atoms): 485 s on 8 vCPUs (Intel Xeon).", "PBEsol single points in our DFT code, with a search for lower electronic states (96 atoms): 350 s on 8 vCPUs (Intel Xeon).", "the phases, bands and saddle relaxed again in LDA, in our DFT code, with steps from PET-MAD (96 atoms): 3,539 s on 8 vCPUs (Intel Xeon).", "tighter LDA relaxations of the phases in our DFT code (96 atoms): 180 s on 8 vCPUs (Intel Xeon).", "LDA single points in our DFT code, with a search for lower electronic states (96 atoms): 123 s on 8 vCPUs (AMD EPYC).", "HSE06 single points in our DFT code, with a search for lower electronic states (96 atoms): 4,867 s on 16 vCPUs (Intel Xeon).", "r²SCAN+rVV10 single points in our DFT code, with a search for lower electronic states and Berry phases (96 atoms): 4,824 s on 8 vCPUs (Intel Xeon).", "r²SCAN single points in our DFT code, with a search for lower electronic states and Berry phases (96 atoms): 4,877 s on 8 vCPUs (Intel Xeon).", "PBEsol single points in our DFT code, with a search for lower electronic states and Berry phases (96 atoms): 2,560 s on 8 vCPUs (Intel Xeon).", "LDA single points in our DFT code, with a search for lower electronic states and Berry phases (96 atoms): 1,395 s on 8 vCPUs (Intel Xeon).", "r²SCAN+rVV10 single points in our DFT code, with a search for lower electronic states (96 atoms): 437 s on 8 vCPUs (Intel Xeon).", "HSE06 single points in our DFT code, with a search for lower electronic states, 2 runs (96 atoms): 60 to 94 s each on one H100."]}